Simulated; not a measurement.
{"formula": "MnRuAs", "space_group": "Pnma", "property": "relaxed structure and formation energy", "method": {"name": "r²SCAN", "program": "dft", "known_error": "On magnetic metals in our tests, it missed measured formation enthalpies by 0.08 eV per atom and volumes by 2% on average. Its competing phases and elements may have used any of our builds. Put on one zero, their energies agreed within 0.13 meV per atom in nine of ten, but about one magnetic run in fifty ended in another state."}, "notes": ["A learned potential took the relaxation's first steps, and DFT finished it. No distortion of lower symmetry was looked for, except any that an order of spins or orbitals brings, so the crystal may be unstable against one.", "The hull is built from a list of measured and predicted phases of these elements, in the same method. Most of those were relaxed by a learned potential and then loosely by DFT, which in a few left the potential's cell as it was.", "In our tests the cohesive energies of 22 transition metals missed by 0.4 eV per atom on average, and a compound carries its elements' errors in proportion.", "r²SCAN can give a metal moments that are too large, or that the real one lacks, and can choose the wrong order.", "r²SCAN's large moments on Mn made several metals' volumes over 5% too large in our tests."], "caution": "Some of these results are doubtful; see the notes after them.", "structure": {"cell": {"a": 6.368, "b": 3.899, "c": 7.251}, "sites": [["Mn", "4c", 0.0241, 0.25, 0.1736], ["Ru", "4c", 0.1556, 0.25, 0.5595], ["As", "4c", 0.277, 0.25, 0.8718]], "relaxed_in": "r²SCAN", "before_relaxation": {"source": "a calculated one from the Open Quantum Materials Database", "space_group": "Pnma", "cell": {"a": 6.191, "b": 3.907, "c": 7.368}, "sites": [["Mn", "4c", 0.0375, 0.25, 0.1872], ["Ru", "4c", 0.1557, 0.25, 0.5661], ["As", "4c", 0.2592, 0.25, 0.8816]]}}, "values": {"formation_energy_eV_per_atom": -0.364, "energy_above_hull_meV_per_atom": 23, "cohesive_energy_eV_per_atom": 4.5, "band_gap_eV": 0.0, "states_at_fermi_level_per_eV_per_atom": 0.12, "unenhanced_sommerfeld_coefficient_mJ_per_K2_per_mol_of_atoms": 0.28, "density_g_per_cm3": 8.52, "volume_Å3_per_atom": 15.0, "magnetic_order": "antiferromagnetic", "kind_of_order_is_decided_in_this_method": true, "net_moment_μB_per_formula_unit": 0.0, "dimensions_of_bonding": 3, "is_polar": false, "nearest_neighbours_Å": {"Ru–As": 2.39, "Mn–As": 2.72}, "neighbours": {"Mn": "5 As (1 at 2.72, 2 at 2.73 and 2 at 2.75 Å), 6 Ru at 2.89 to 2.98 Å and 2 Mn at 3.20 Å", "Ru": "4 As (1 at 2.39, 2 at 2.42 and 1 at 2.46 Å), 6 Mn at 2.89 to 2.98 Å and 2 Ru at 2.91 Å [RuAs₄ tetrahedron, angles 97 to 118°]", "As": "4 Ru (1 at 2.39, 2 at 2.42 and 1 at 2.46 Å) and 5 Mn (1 at 2.72, 2 at 2.73 and 2 at 2.75 Å)"}, "lowest_mixture_of_other_formulas": [{"formula": "Mn3As2", "space_group": "Ibam", "share_of_atoms": 0.556, "formation_energy_eV_per_atom": -0.43, "structure_is_from": "our own calculations"}, {"formula": "Ru", "share_of_atoms": 0.278}, {"formula": "RuAs2", "space_group": "Pnnm", "share_of_atoms": 0.167, "formation_energy_eV_per_atom": -0.451, "structure_is_from": "the Materials Project"}], "energy_above_that_mixture_meV_per_atom": -50}, "measured": ["Measured on MnRuAs (P-62m): saturation moment per atom 1.32 μB (powder, saturation magnetization).", "Measured on MnRuAs (Fe2P type, P-62m): saturation moment per atom 1.3 μB.", "Measured on MnAsRu (P-62m): volume 14.76 Å³/atom (diffraction)."], "notes_on_the_results": {"notes": ["The states at the Fermi level are averaged over about 0.1 eV. Its bands overlap so little that this average may be what gives it most of them, so they and the Sommerfeld coefficient are only rough.", "Through its 5 As, Mn shares edges with 6 Mn and 6 Ru, and corners with 8 Mn (Mn–As–Mn 134 to 140°) and 8 Ru. Through its 4 As, Ru shares edges with 6 Mn and 2 Ru, and corners with 8 Mn and 8 Ru (Ru–As–Ru 108 to 126°).", "The formation energy is relative to antiferromagnetic δ-Mn (lower in r²SCAN than its usual form), hcp Ru and black As (not its usual form).", "The crystal lies 23 meV per atom above another structure of this formula, a measured one (COD 1008987) in space group P-62m. That structure has a formation energy of −0.387 eV per atom and 14.8 Å³ per atom, and is listed with 9 atoms in its primitive cell. On its own mesh of k-points, that structure's gap is zero in r²SCAN (a full calculation may find another magnetic order, and a gap that differs by about 1 eV).", "It has no gap, as the valence and conduction bands overlap, by at least 0.03 eV.", "Its bands, in r²SCAN, touch or overlap only slightly, and that functional can close a real gap."]}, "run_times": {"relaxation_and_ground_state": ["The learned potential PET-OMat, first guess at the structure, which DFT may not use (12 atoms): 7 s on 4 vCPUs (AMD EPYC).", "r²SCAN single point (12 atoms, 48 k-points, spin-polarised): 21 s on 4 vCPUs (Intel Xeon).", "r²SCAN single point, 21 runs (spin-polarised): from 10 s (12 atoms, 240 k-points, light settings) to 74 s (24 atoms, 264 k-points) on 16 vCPUs, summing to 9.8 min.", "r²SCAN relaxation, 2 runs (spin-polarised): 40 s (12 atoms, 224 k-points, 7 steps) and 40 s (24 atoms, 108 k-points, 6 steps) on 16 vCPUs (Intel Xeon).", "r²SCAN single point with band energies, 2 runs (24 atoms, 264 k-points, spin-polarised): 2.0 min (bands at 20 k-points) and 5.0 min (bands at 185 k-points) on 16 vCPUs (Intel Xeon).", "Together these used 4.9 vCPU-hours."]}}